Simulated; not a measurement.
{"formula": "ZrTiCr4", "space_group": "P-3m1", "property": "magnetic moments under pressure", "method": {"name": "r²SCAN, from cells of slightly less and more volume with the shape and atoms relaxed, at 0 K", "program": "dft", "known_error": "In our tests of r²SCAN on three strongly magnetic metals, the net moment's fall with pressure was within 12% of the measured one in two of them, but three times too small in YFe₂, and in 29 crystals whose d ln m/d ln V was 1 or more, another meta-GGA found no magnetic order in half, and typically differed by a factor of two in the rest."}, "notes": ["r²SCAN can give V, Cr or Mn moments that are too large, or that the real metal lacks, and may then make it far too soft. In one test, on ten metals in which a third or more of the atoms were of those elements and had at least 1 μB, three bulk moduli were 24 to 43% below the measured ones, and the rest within 18%.", "The remaining notes are on the crystal's structure and ground state.", "r²SCAN puts the magnetic metals Cr, Fe and Co too low in energy beside many of their compounds, so one that has been made can seem unstable, most of all where that element is among its competing phases.", "r²SCAN can give a metal moments that are too large, or that the real one lacks, and can choose the wrong order."], "caution": "The crystal's structure or ground state is in some doubt; see the notes after the results.", "values": {"log_moment_slope_with_log_volume": 8.36, "hydrostatic_bulk_modulus_GPa": 120}, "structure": {"cell": {"a": 5.006, "c": 7.984}, "sites": [["Zr", "2d", "1/3", "2/3", 0.0658], ["Ti", "2d", "1/3", "2/3", 0.4436], ["Cr", "1a", 0, 0, 0], ["Cr", "1b", 0, 0, 0.5], ["Cr", "6i", 0.1699, 0.8301, 0.7383]], "relaxed_in": "r²SCAN", "starting_structure": "a calculated one from the Materials Project"}, "ground_state": {"method": "r²SCAN", "program": "dft", "energy_above_hull_meV_per_atom": 153, "magnetic_order": "antiferromagnetic"}, "notes_on_the_results": {"notes": ["With 2% less and more volume (steps of 0.02 in ln V), and the shape and atoms relaxed, in the same magnetic order, the pressure changes by +2.60 and −2.18 GPa, which is a bulk modulus of 120 GPa. Each 1% of volume changes a by 0.34% and c by 0.31%.", "The integral of the spin density's size, which is 0.92 μB per atom, changes by −16.78% when squeezed and by +16.66% when stretched, so d ln m/d ln V is 8.36.", "The remaining notes are on the crystal's structure and ground state.", "Another structure of this formula, one from the Materials Project in space group F-43m, lies 11 meV per atom below the crystal.", "In its magnetic order, a distortion strains the crystal by up to 0.6%, which is averaged out in the structure that is given."]}, "run_times": {"this_property": ["r²SCAN relaxation in a fixed cell, 9 runs (24 atoms, 240 k-points, spin-polarised): from 51 s (3 steps) to 3.8 min (4 steps) on 16 vCPUs, summing to 21 min."]}}